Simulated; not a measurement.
{"material": "amorphous As₄₉Sb₁₆S₂₂Se₁₃", "nominal_atomic_percent": {"As": 49.0, "S": 22.0, "Sb": 16.0, "Se": 13.0}, "how_its_cells_were_made": "A learned potential (a NEP) cooled 6 melts of about 100 atoms (starting temperature 1200 K) at 0.7 K/ps, under 0.3 GPa, and another, PET-MAD, annealed them. VASP, in r²SCAN+rVV10 without spin, then relaxed each glass's atoms and volume at 0 K. The melts were cooled under a load, which was chosen to bring six trial glasses near their measured densities. So fast a quench leaves more disorder than a real glass has, and the composition may really crystallise or unmix.", "cells": 6, "density": {"method": "The volume that VASP's r²SCAN+rVV10 gave after the learned potential's quench.", "known_error": "It was about 4% under the measured density in 32 chalcogenide glasses and films.", "g_per_cm3": 4.49}, "thermal_conductivity": {"method": "Calculated by the harmonic theory of Allen and Feldman, in r²SCAN+rVV10 without spin, by our plane-wave PAW DFT code. That relaxed each cell's atoms again at its volume, to 0.003 eV/Å, and found its force constants by perturbation theory, at 300 eV and Γ. They were interpolated to 4×4×4 wavevectors, with the long-ranged forces of the Born charges. A mode's diffusivity sums its couplings to the others by the heat flux, and we gave that sum's delta function a Gaussian's standard deviation of 0.44 to 0.48 meV, which is four spacings of the lower half of the modes. The modes have Bose–Einstein statistics, and the structure is frozen at every temperature. Anharmonicity, the long free paths of sound waves, any electrons' heat and a film's interfaces are left out.", "known_error": "It usually reads low, and it failed its check on changes. For about 35 chalcogenide glasses and films at room temperature, it gave a median of about 0.75 of the measured value, and 0.6 to 1.15 for eight in ten. Most bulk selenides read about 0.7, as did Ge₂Sb₂Te₅, the best-measured film, while one laboratory's films and two Te-rich glasses mostly read high. It followed the changes among bulk Ge–Ga–Se glasses, but among like tellurides it did worse than assuming none. Other temperatures are unchecked, and many such glasses soften or crystallise below 600 K.", "numerical_tests": "In tests on about ten chalcogenide cells, another k-point moved the value at 300 K by up to 4%, and the recommended 500 eV by about 1% at most. Leaving out the Born charges' forces lowered it by 2 to 6%. VASP's force constants, with our own sum, gave 7% more in one cell. Twice the atoms moved GeSe₂'s by −1 ± 3%.", "at_300_k_w_per_m_k": 0.154, "its_standard_error_over_the_cells": 0.002, "by_cell_at_300_k_w_per_m_k": {"1": 0.155, "2": 0.154, "3": 0.147, "4": 0.15, "5": 0.16, "6": 0.161}, "thermal_diffusivity_at_300_k_mm2_per_s": 0.108, "by_temperature_w_per_m_k": {"100 K": 0.138, "150 K": 0.147, "200 K": 0.151, "250 K": 0.153, "300 K": 0.154, "400 K": 0.156, "500 K": 0.156, "600 K": 0.157}}, "minimum_thermal_conductivity": {"method": "Cahill and Pohl's formula, for comparison, with the speeds of sound from Voigt's averages of VASP's r²SCAN+rVV10 elastic constants. For those a learned potential proposed how the ions follow a strain.", "known_error": "It reads high. For about 35 chalcogenides, the value at 300 K was a median 1.3 times the measured one, and 1.1 to 2.1 for eight in ten. Such cells' Young's moduli average about 14% under the measured ones, so the speeds are probably a little low.", "longitudinal_and_transverse_speeds_km_per_s": [2.51, 1.36], "at_300_k_w_per_m_k": 0.32, "at_high_temperature_w_per_m_k": 0.32}, "thermodynamics": {"method": "Our harmonic sums over the same r²SCAN+rVV10 modes of our DFT code, at constant volume.", "known_error": "They weren't checked against measurements. They leave out anharmonicity, expansion, the glass transition and the configurational entropy.", "heat_capacity_j_per_g_k": {"100 K": 0.223, "150 K": 0.272, "200 K": 0.297, "250 K": 0.311, "300 K": 0.319, "400 K": 0.327, "500 K": 0.332, "600 K": 0.334}, "vibrational_entropy_at_300_k_j_per_k_and_mole_of_atoms": 38.7, "zero_point_energy_mev_per_atom": 29.3}, "vibrations": {"method": "Our sums over the same harmonic r²SCAN+rVV10 modes and Allen–Feldman diffusivities of our DFT code, with the cells pooled. A participation ratio is 1 where all atoms share a mode's energy equally.", "known_error": "They weren't checked against measurements. In four cells of various glasses, VASP's wavenumbers agreed within about 5 cm⁻¹ (root mean square). So small a cell describes the lowest band poorly, and overstates a localised mode's participation ratio.", "columns": ["per cent of the modes", "their mean diffusivity in mm²/s", "per cent of the conductivity at 300 K", "their mean participation ratio at Γ", "per cent of the infrared intensity at Γ, by the Born charges of every cell"], "by_wavenumber_per_cm": {"0 to 20": [1.8, 0.511, 9.2, 0.36, 0.1], "20 to 40": [7.3, 0.318, 22.9, 0.43, 1.0], "40 to 60": [9.2, 0.231, 20.8, 0.44, 2.1], "60 to 80": [9.2, 0.172, 15.5, 0.42, 2.3], "80 to 100": [8.5, 0.125, 10.4, 0.41, 3.2], "100 to 120": [7.7, 0.093, 7.0, 0.36, 4.6], "120 to 140": [6.3, 0.065, 3.9, 0.27, 4.7], "140 to 160": [4.7, 0.04, 1.8, 0.17, 5.0], "160 to 180": [3.1, 0.027, 0.8, 0.1, 5.0], "180 to 200": [4.7, 0.026, 1.1, 0.1, 8.5], "200 to 220": [7.1, 0.019, 1.2, 0.12, 5.2], "220 to 240": [9.1, 0.021, 1.7, 0.14, 5.8], "240 to 260": [7.0, 0.024, 1.5, 0.13, 6.4], "260 to 280": [2.9, 0.023, 0.6, 0.07, 9.3], "280 to 300": [2.2, 0.028, 0.5, 0.06, 9.7], "300 to 320": [2.4, 0.022, 0.4, 0.05, 8.7], "320 to 340": [2.9, 0.021, 0.5, 0.06, 8.4], "340 to 360": [2.4, 0.011, 0.2, 0.04, 5.2], "360 to 380": [1.4, 0.013, 0.1, 0.04, 3.8], "380 to 400": [0.2, 0.003, 0.0, 0.02, 1.1]}}, "dielectric_response": {"method": "Perturbation theory in r²SCAN+rVV10 by our DFT code, on one shifted k-point, with the ions' part from the harmonic modes at Γ. One soft mode can dominate that part in a cell, so these are medians over every cell.", "known_error": "These weren't checked against measurements, and defect levels in a quenched cell's gap can inflate them. In 99 chalcogenide cells the electronic constant was a median 6% above that of a method in VASP, and the static one 9%. In every cell, the program warned that the k-points may be too few for this response.", "electronic_dielectric_constant": 10.9, "static_dielectric_constant": 17.5, "mean_born_charges_e": {"As": 0.44, "S": -2.02, "Sb": 2.62, "Se": -1.64}}, "run_times": ["r²SCAN+rVV10 relaxation, perturbation theory with a field and Allen–Feldman sums in our DFT code, 6 runs (99 to 101 atoms): 747 to 958 s each on 16 vCPUs (AMD EPYC)."]}